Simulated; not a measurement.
{"formula": "BaPdIO6", "space_group": "C2", "property": "altermagnetism and spin splitting", "method": {"name": "r²SCAN", "program": "dft", "known_error": "Its classing of a given order agreed with a second analysis for all 137 antiferromagnets in our tests, so it is as sure as the calculated order and structure."}, "notes": ["In the calculated order, spins are opposed in half of the Pd–Pd pairs at 5.29 Å and in all at 5.41 Å. The real crystal's pattern can be another.", "The values leave out spin–orbit coupling.", "The remaining notes are on the crystal's structure and ground state.", "r²SCAN can choose the wrong magnetic order, or give one to a crystal that really has none."], "caution": "The crystal's structure or ground state is in some doubt; see the notes after the results.", "values": {"is_altermagnet": false, "largest_spin_moment_within_a_sphere_μB": 0.55}, "structure": {"cell": {"a": 5.409, "b": 9.101, "c": 5.732, "beta": 91.08}, "sites": [["Ba", "2a", 0, 0, 0], ["Pd", "2b", 0, 0.6725, 0.5], ["I", "2b", 0, 0.3394, 0.5], ["O", "4c", 0.1222, 0.4999, 0.6874], ["O", "4c", 0.1534, 0.2084, 0.7046], ["O", "4c", 0.2042, 0.8294, 0.677]], "relaxed_in": "r²SCAN", "starting_structure": "a calculated one from the Alexandria database"}, "ground_state": {"method": "r²SCAN", "program": "dft", "energy_above_hull_meV_per_atom": 20, "magnetic_order": "antiferromagnetic"}, "notes_on_the_results": {"notes": ["It isn't an altermagnet, since a translation takes one spin's atoms to the other's, which makes the two spins' bands the same at every k-point. None of the orders that were searched is one.", "The remaining notes are on the crystal's structure and ground state.", "Without a U, the gap in r²SCAN of a compound with moments on an open d shell can be several times too narrow."]}}